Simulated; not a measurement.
{"material": "amorphous SiO₂/largely crystalline HfO₂ with an oxide layer of 50% Ag and 50% Mg", "family": "dipole layers between amorphous silica and largely crystalline hafnia", "design": {"dopant": "Mg", "codopant": "Ag", "share": 50}, "added_cations_1e14_per_cm2": {"Ag": 3.63, "Mg": 3.63}, "method": "Learned potentials made this structure. NEP89 quenched the two films, and PET-MAD relaxed them, and then, with every mass set to 25 u, melted the middle of the stack at 5000 K, held it at 3200 K for 4.5 ps, cooled it to 1400 K in 9 ps and then to 100 K, and relaxed it. r²SCAN at 500 eV (PAW, Γ point, dipole correction) then relaxed it for up to 12 steps, towards 0.12 eV/Å. Atoms tagged 0 stayed where the potentials put them, and those tagged 2 moved as one body. The undoped stacks' and crystalline oxides' values were calculated beforehand in the DFT code, with the same PAW files. A threshold shift is the vacuum step of a blank, which is the same stack with a layer of HfO₂, less this stack's.", "check_against_measurements": "This method missed its check: for six elements, differences between mean shifts were 0.32 V off, where 0.25 was allowed and predicting no change gives 0.44. That supports a large change's direction, and not its size. The other quantities are unchecked. No measured shift was compared for Ag.", "limits": "There is no silicon channel, gate metal or fixed charge, and the layer was put at the interface by hand. The potentials have no explicit long-range electrostatics. PET-MAD's energies favour large dipoles more than r²SCAN's do, so it probably exaggerates differences between layers. The slab's free faces can set its gap. The melt's height is fixed by an assumed volume for each oxide, which the added thickness mostly repeats.", "note": "This is one small glass. Its step scatters from glass to glass by 0.6 to 1.2 V, depending on the layer, so only the mean of many is a prediction. A state's shares are as the DFT code divides it among the atoms, and another division would give other shares.", "zero_of_the_shifts": "The blank only adds HfO₂ to HfO₂, which should shift nothing, yet its vacuum step lies 0.26 ± 0.05 V from that of the stack with no layer, for an unknown cause. So the zero of these shifts is unsure by about that much, and those from the blank were mostly more negative than the measured ones.", "threshold_shift_of_all_cells_V": {"mean": -0.776, "standard_error": 0.081, "cells": 123, "mean_from_the_stack_with_no_layer": -0.506}, "r2SCAN": {"vacuum_step_hafnia_less_silica_eV": -1.015, "slab_gap_eV": 2.896, "highest_filled_state_shares": {"O": 0.52, "Si": 0.0, "Hf": 0.03, "Mg": 0.0, "Ag": 0.45}, "lowest_empty_state_shares": {"O": 0.4, "Si": 0.04, "Hf": 0.03, "Mg": 0.01, "Ag": 0.52}, "threshold_shift_V": 0.248, "largest_force_left_eV_per_angstrom": 0.054, "dopants": {"Ag": {"effective_coordination_number": 2.52, "oxygen_bond_angstrom": 2.296, "share_of_its_oxygens_on_Si": 0.38, "share_of_its_oxygens_on_Hf": 0.75}, "Mg": {"effective_coordination_number": 4.06, "oxygen_bond_angstrom": 2.007, "share_of_its_oxygens_on_Si": 0.31, "share_of_its_oxygens_on_Hf": 1.0}}, "Si_O_Si_bridges": 42, "oxygens_on_one_Si": 12, "O_O_bonds": 0}, "structure_from_the_learned_potentials": {"cell_angstrom": [10.5, 10.5, 28.0], "elements": "O Si Si O O Si Si O O Si O O O O O O Si Si O O O O O Si O O O O O Si O O Si Si Si O O O O O Si O Si O O Si O Si O O O O O O Si Si Si O Si O Si O O O O O Si Si Si O O O O O Hf O O O O O Hf O Hf O Hf O O O O Hf O O O O O Hf O Hf Hf O Hf O O Hf Hf O O O O Hf O O Hf O O Hf Hf O Hf Hf O Hf Hf O O O Hf O O O O Hf O Hf O O Hf Hf O O O O O O Mg Mg Ag Ag Ag O Ag Mg O O Mg O O O", "tags": "10001001011011011111001100001111101001110010110010011001110010110010011122221221212122121122222112222121121211221221121211111121211221122211111111111111111111", "positions_angstrom": [[10.024, 0.779, 11.429], [0.858, 0.258, 6.446], [0.683, 7.931, 6.098], [0.767, 7.976, 7.729], [7.119, 1.432, 12.547], [5.648, 7.048, 6.353], [1.409, 3.101, 6.512], [7.365, 3.144, 14.345], [6.904, 7.275, 5.301], [2.975, 1.452, 11.874], [0.535, 8.903, 12.005], [8.52, 2.298, 7.974], [4.549, 1.866, 11.974], [2.953, 2.235, 15.162], [2.857, 6.079, 7.818], [2.683, 10.404, 12.195], [5.053, 6.487, 14.642], [5.938, 1.197, 11.471], [5.695, 0.968, 14.817], [1.599, 6.301, 10.219], [10.346, 3.455, 6.253], [1.143, 9.414, 5.564], [2.009, 2.349, 12.828], [9.809, 9.686, 11.196], [4.306, 6.373, 5.697], [8.108, 4.556, 6.752], [7.948, 8.412, 7.385], [8.141, 2.042, 5.501], [6.094, 7.619, 11.421], [7.567, 2.58, 9.293], [9.734, 3.149, 12.673], [4.225, 6.35, 10.243], [4.57, 7.038, 11.672], [8.178, 8.204, 5.765], [6.744, 9.016, 10.966], [1.36, 10.481, 7.969], [1.685, 6.778, 5.571], [2.616, 1.647, 10.298], [6.604, 9.274, 9.394], [2.088, 9.025, 9.919], [8.206, 0.493, 6.054], [6.148, 6.028, 7.501], [9.898, 2.4, 11.286], [6.993, 0.261, 7.149], [4.85, 6.198, 13.028], [2.148, 9.027, 11.54], [1.627, 2.932, 8.098], [8.802, 3.104, 6.577], [10.007, 9.366, 9.616], [5.395, 8.51, 7.082], [6.852, 3.969, 9.004], [8.579, 2.801, 10.499], [3.022, 4.175, 9.782], [9.749, 0.4, 6.569], [2.838, 5.842, 6.224], [1.97, 2.967, 9.646], [7.071, 1.563, 14.167], [8.222, 0.737, 14.982], [6.639, 9.308, 7.818], [1.596, 1.596, 5.878], [1.64, 2.755, 14.396], [2.412, 4.269, 5.939], [3.258, 7.957, 12.034], [6.442, 1.581, 9.956], [9.667, 7.594, 5.575], [8.064, 9.692, 5.06], [2.913, 5.77, 9.452], [0.899, 9.18, 8.82], [7.376, 5.182, 8.07], [8.222, 6.077, 9.11], [0.218, 2.174, 15.019], [0.585, 3.157, 10.467], [4.676, 6.628, 21.129], [4.346, 8.377, 22.94], [3.198, 10.127, 22.514], [7.155, 4.878, 22.894], [5.721, 1.442, 19.321], [9.599, 8.38, 22.937], [7.198, 10.131, 20.934], [2.378, 7.759, 15.676], [0.534, 1.378, 21.408], [6.141, 8.406, 19.349], [5.79, 4.877, 21.415], [9.057, 5.709, 13.953], [3.2, 3.127, 22.512], [1.903, 4.883, 22.89], [8.202, 8.381, 15.576], [7.204, 6.622, 20.932], [5.818, 4.915, 19.3], [6.602, 10.234, 18.759], [4.674, 3.128, 21.121], [4.672, 10.13, 21.129], [9.925, 6.631, 21.124], [1.901, 1.378, 22.88], [9.598, 4.883, 22.94], [9.581, 1.03, 16.633], [0.462, 8.445, 19.239], [8.454, 6.628, 22.517], [5.789, 1.38, 21.419], [9.596, 1.373, 22.936], [8.452, 3.129, 22.522], [5.721, 10.098, 11.581], [1.948, 3.132, 20.928], [1.495, 3.158, 18.588], [1.972, 5.709, 15.887], [7.204, 3.128, 20.936], [0.995, 1.272, 19.323], [9.924, 3.132, 21.132], [8.291, 9.161, 11.52], [4.198, 1.32, 16.359], [9.918, 10.128, 21.119], [7.157, 8.377, 22.886], [9.369, 3.82, 14.475], [1.948, 10.125, 20.927], [1.953, 6.627, 20.927], [4.783, 3.232, 18.824], [3.518, 6.506, 19.119], [4.343, 1.382, 22.94], [3.906, 8.471, 16.738], [3.2, 6.627, 22.515], [10.448, 6.425, 16.339], [1.706, 10.022, 18.605], [0.006, 6.694, 18.394], [1.94, 6.414, 17.896], [0.162, 4.83, 19.217], [5.487, 10.015, 17.041], [0.539, 4.882, 21.413], [3.246, 2.06, 18.111], [1.905, 8.38, 22.884], [8.158, 0.206, 17.75], [4.8, 6.839, 17.68], [8.452, 10.127, 22.516], [7.154, 1.382, 22.895], [8.434, 6.5, 15.761], [3.18, 8.557, 18.77], [4.345, 4.873, 22.935], [0.538, 8.381, 21.409], [5.786, 8.379, 21.416], [5.423, 2.936, 16.942], [3.185, 4.486, 19.112], [8.464, 6.304, 18.01], [0.367, 10.166, 17.065], [1.681, 4.001, 16.838], [10.003, 2.584, 17.763], [6.719, 6.625, 18.88], [6.741, 9.648, 15.489], [8.42, 5.807, 11.602], [0.277, 8.693, 15.318], [0.961, 5.331, 12.148], [8.436, 4.308, 16.279], [10.185, 6.148, 9.501], [8.999, 4.176, 18.141], [3.894, 5.56, 15.307], [5.129, 8.081, 15.057], [6.484, 4.054, 15.816], [2.945, 10.295, 16.866], [1.192, 4.389, 14.3], [6.474, 5.887, 15.206]]}, "structure_after_r2SCAN": {"cell_angstrom": [10.5, 10.5, 28.0], "elements": "O Si Si O O Si Si O O Si O O O O O O Si Si O O O O O Si O O O O O Si O O Si Si Si O O O O O Si O Si O O Si O Si O O O O O O Si Si Si O Si O Si O O O O O Si Si Si O O O O O Hf O O O O O Hf O Hf O Hf O O O O Hf O O O O O Hf O Hf Hf O Hf O O Hf Hf O O O O Hf O O Hf O O Hf Hf O Hf Hf O Hf Hf O O O Hf O O O O Hf O Hf O O Hf Hf O O O O O O Mg Mg Ag Ag Ag O Ag Mg O O Mg O O O", "tags": "10001001011011011111001100001111101001110010110010011001110010110010011122221221212122121122222112222121121211221221121211111121211221122211111111111111111111", "positions_angstrom": [[10.067, 0.828, 11.395], [0.858, 0.258, 6.446], [0.683, 7.931, 6.098], [0.767, 7.976, 7.729], [7.264, 1.55, 12.488], [5.648, 7.048, 6.353], [1.409, 3.101, 6.512], [7.547, 3.324, 14.264], [6.904, 7.275, 5.301], [3.085, 1.5, 11.826], [0.598, 8.976, 12.014], [8.52, 2.298, 7.974], [4.653, 1.913, 11.947], [3.2, 2.451, 15.056], [2.857, 6.079, 7.818], [2.769, 10.456, 12.159], [5.257, 6.645, 14.559], [6.048, 1.242, 11.48], [5.886, 1.138, 14.713], [1.622, 6.322, 10.188], [10.346, 3.455, 6.253], [1.143, 9.414, 5.564], [2.144, 2.425, 12.766], [9.859, 9.734, 11.199], [4.306, 6.373, 5.697], [8.108, 4.556, 6.752], [7.948, 8.412, 7.385], [8.141, 2.042, 5.501], [6.145, 7.665, 11.355], [7.615, 2.611, 9.304], [9.834, 3.194, 12.662], [4.254, 6.388, 10.213], [4.628, 7.09, 11.625], [8.178, 8.204, 5.765], [6.809, 9.064, 10.962], [1.36, 10.481, 7.969], [1.685, 6.778, 5.571], [2.725, 1.669, 10.248], [6.636, 9.329, 9.394], [2.104, 9.042, 9.904], [8.206, 0.493, 6.054], [6.148, 6.028, 7.501], [9.955, 2.453, 11.27], [6.993, 0.261, 7.149], [4.945, 6.271, 12.98], [2.205, 9.083, 11.521], [1.627, 2.932, 8.098], [8.802, 3.104, 6.577], [10.021, 9.373, 9.624], [5.395, 8.51, 7.082], [6.852, 3.969, 9.004], [8.654, 2.899, 10.47], [3.073, 4.198, 9.759], [9.749, 0.4, 6.569], [2.838, 5.842, 6.224], [2.034, 2.98, 9.628], [7.268, 1.746, 14.1], [8.421, 0.937, 14.917], [6.639, 9.308, 7.818], [1.596, 1.596, 5.878], [1.854, 2.913, 14.321], [2.412, 4.269, 5.939], [3.311, 8.001, 12.0], [6.532, 1.578, 9.955], [9.667, 7.594, 5.575], [8.064, 9.692, 5.06], [2.944, 5.788, 9.441], [0.899, 9.18, 8.82], [7.376, 5.182, 8.07], [8.248, 6.08, 9.073], [0.449, 2.345, 14.968], [0.67, 3.167, 10.466], [4.93, 6.838, 20.989], [4.599, 8.588, 22.8], [3.451, 10.338, 22.374], [7.408, 5.088, 22.754], [5.947, 1.639, 19.185], [9.852, 8.591, 22.797], [7.451, 10.342, 20.794], [2.619, 7.956, 15.556], [0.787, 1.588, 21.268], [6.364, 8.602, 19.216], [6.044, 5.088, 21.276], [9.323, 5.836, 13.868], [3.454, 3.338, 22.372], [2.156, 5.094, 22.75], [8.406, 8.562, 15.395], [7.457, 6.832, 20.792], [6.061, 5.116, 19.157], [6.821, 10.426, 18.636], [4.927, 3.338, 20.981], [4.925, 10.341, 20.99], [10.178, 6.842, 20.984], [2.155, 1.588, 22.74], [9.852, 5.094, 22.801], [9.796, 1.192, 16.558], [0.696, 8.657, 19.101], [8.707, 6.839, 22.377], [6.042, 1.591, 21.279], [9.85, 1.584, 22.796], [8.705, 3.34, 22.382], [5.831, 10.149, 11.636], [2.202, 3.342, 20.788], [1.725, 3.363, 18.462], [2.18, 5.908, 15.772], [7.457, 3.339, 20.796], [1.237, 1.472, 19.182], [10.178, 3.342, 20.992], [8.349, 9.196, 11.532], [4.434, 1.519, 16.246], [10.171, 10.339, 20.979], [7.41, 8.588, 22.746], [9.576, 3.956, 14.439], [2.202, 10.336, 20.787], [2.206, 6.838, 20.788], [5.012, 3.432, 18.703], [3.761, 6.704, 18.993], [4.596, 1.593, 22.8], [4.142, 8.675, 16.618], [3.454, 6.838, 22.375], [10.689, 6.678, 16.2], [1.942, 10.225, 18.466], [0.249, 6.914, 18.252], [2.177, 6.614, 17.764], [0.398, 5.045, 19.083], [5.727, 10.196, 16.906], [0.792, 5.093, 21.273], [3.474, 2.284, 17.982], [2.158, 8.59, 22.744], [8.428, 0.345, 17.707], [5.043, 7.05, 17.56], [8.705, 10.338, 22.376], [7.408, 1.593, 22.755], [8.674, 6.702, 15.639], [3.4, 8.749, 18.638], [4.598, 5.084, 22.795], [0.791, 8.592, 21.269], [6.04, 8.59, 21.276], [5.671, 3.113, 16.833], [3.417, 4.695, 18.975], [8.706, 6.528, 17.868], [0.615, 10.351, 16.918], [1.85, 4.204, 16.708], [10.196, 2.764, 17.664], [6.956, 6.832, 18.734], [6.92, 9.787, 15.322], [8.569, 5.862, 11.641], [0.576, 8.943, 15.064], [1.161, 5.435, 12.131], [8.634, 4.507, 16.202], [10.209, 6.094, 9.478], [9.208, 4.365, 18.069], [4.128, 5.737, 15.296], [5.335, 8.25, 14.914], [6.689, 4.267, 15.718], [3.188, 10.502, 16.746], [1.423, 4.542, 14.177], [6.711, 6.082, 15.06]]}, "run_times": ["melt and quench of 2 cells with the learned potential PET-MAD, 64 runs (158 atoms): 2,712 to 5,168 s each on 4 vCPUs (AMD EPYC, Intel Xeon).", "r²SCAN relaxation, 124 runs (158 atoms): 103 to 993 s each on 16 vCPUs (AMD EPYC, Intel Xeon).", "HSE06 single point, 3 runs (158 atoms): 887 to 1,082 s each on 16 vCPUs (Intel Xeon)."]}